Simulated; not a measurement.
{"formula": "ZnPtTeO6", "space_group": "P4_2nm", "property": "dielectric response", "method": {"name": "r²SCAN perturbation theory, at 0 K", "program": "dft", "known_error": "In our tests against measurements, in r²SCAN, electronic permittivities over 5, in transition metals' compounds, were typically 16% too high (12 crystals), and static ones under 20 in those compounds were 13% off (10, mostly measured at room temperature)."}, "notes": ["In our tests on crystals that have gaps under 1.5 eV and no Pb or Bi, the electronic permittivity was up to 40% off.", "The indices and the reflectance, at normal incidence, hold well below the gap and above the vibrations, and the polarisability is by Clausius and Mossotti's relation. A single permittivity is a mean over directions, and the single index and the reflectance follow from the mean electronic permittivity. The principal indices are listed lowest first, and the birefringence is their spread.", "Tensors have x along a and y in the plane of a and b, and a Born tensor is that of the atom at its site's listed position, with a row for each direction of the field. An element's sites are numbered in the structure's order.", "The listed frequencies are harmonic, at Γ and transverse, with each degenerate set given once. Stability away from Γ wasn't calculated.", "The static permittivity is for a cell that keeps its shape, so it leaves out any part from a piezoelectric strain.", "The values leave out spin–orbit coupling.", "The remaining notes are on the crystal's structure and ground state.", "The gap of an oxide of Zn, Cd, In or tetravalent Sn in r²SCAN is often half the real one."], "caution": "Some of these results are doubtful; see the notes after them.", "structure": {"cell": {"a": 4.613, "c": 9.292}, "sites": [["Zn", "2a", 0, 0, 0], ["Pt", "2a", 0, 0, 0.3327], ["Te", "2a", 0, 0, 0.6683], ["O", "4c", 0.1882, 0.1882, 0.5041], ["O", "4c", 0.1928, 0.1928, 0.8275], ["O", "4c", 0.2003, 0.2003, 0.1671]], "relaxed_in": "r²SCAN", "starting_structure": "a guess, made by putting other elements into another crystal's structure, and relaxing or resizing it with learned potentials"}, "values": {"static_permittivity": 12.1, "electronic_permittivity": 6.36, "ionic_permittivity": 5.75, "refractive_index": 2.52, "principal_refractive_indices": [2.436, 2.436, 2.684], "birefringence": 0.248, "reflectance_below_the_gap": 0.187, "electronic_polarisability_Å3_per_formula_unit": 15.1, "static_permittivity_tensor": [[12.2, 0, 0], [0, 12.2, 0], [0, 0, 11.8]], "electronic_permittivity_tensor": [[5.93, 0, 0], [0, 5.93, 0], [0, 0, 7.2]], "born_charges_e": [{"site": "Zn", "mean": 2.61, "tensor": [[2.48, -0.24, 0], [-0.24, 2.48, 0], [0, 0, 2.87]]}, {"site": "Pt", "mean": 3.1, "tensor": [[2.93, -0.93, 0], [-0.93, 2.93, 0], [0, 0, 3.43]]}, {"site": "Te", "mean": 5.71, "tensor": [[5.68, -0.9, 0], [-0.9, 5.68, 0], [0, 0, 5.77]]}, {"site": "O1", "mean": -1.72, "tensor": [[-1.33, -0.36, -0.44], [-0.36, -1.33, -0.44], [-0.27, -0.27, -2.5]]}, {"site": "O2", "mean": -2.02, "tensor": [[-2.29, -1.31, -0.65], [-1.31, -2.29, -0.65], [-0.12, -0.12, -1.48]]}, {"site": "O3", "mean": -1.97, "tensor": [[-1.93, -0.94, 0.37], [-0.94, -1.93, 0.37], [0.81, 0.81, -2.05]]}], "infrared_active_frequencies_cm-1": [107, 119, 177, 220, 244, 251, 258, 276, 298, 305, 471, 517, 528, 546, 556, 571, 578, 626, 646, 665, 713, 772], "permittivity_that_each_adds": [0.07, 0.09, 0.89, 0.27, 0.0, 0.26, 0.13, 0.12, 0.01, 1.01, 0.0, 1.23, 0.07, 0.0, 0.0, 0.99, 0.0, 0.32, 0.24, 0.03, 0.0, 0.01], "other_optical_frequencies_cm-1": [83, 168, 171, 225, 255, 263, 285, 342, 344, 538, 585, 614, 677, 722, 771], "highest_polar_longitudinal_frequency_cm-1": 774}, "ground_state": {"method": "r²SCAN", "program": "dft", "energy_above_hull_meV_per_atom": 0, "magnetic_order": "none"}, "notes_on_the_results": {"notes": ["The k-mesh may be coarse for the vibrations. It wasn't refined further, since a small error in their forces would change the static permittivity by under 4%.", "The least direct gap is only 0.97 eV in r²SCAN, whose gaps are usually too narrow, so the electronic permittivity and the figures that grow with it may be too large. In our tests r²SCAN's ε∞ was 7% above measurement in GaAs, but 29% in Cu₂O, whose band edge has d states.", "Of the 5.75 that the ions add to the mean permittivity, 1.23 comes from the vibration at 517 cm⁻¹ (kinetic energy 80% O and 10% Te), 1.01 from that at 305 cm⁻¹ (68% O and 18% Te) and 0.99 from that at 571 cm⁻¹ (95% O). The lowest vibration that adds 0.1 or more is at 177 cm⁻¹ (75% Zn, 12% O and 11% Pt), and adds 0.89. The polar vibrations' mean frequency, weighted by what each adds and taken over inverse squares, is 288 cm⁻¹. That leaves out those under 119 cm⁻¹, which together add only 0.07.", "The lowest optical vibration's kinetic energy is 100% O, and the highest one's 98% O.", "The remaining notes are on the crystal's structure and ground state.", "Learned potentials relaxed some other structures of this formula and put them higher, and DFT didn't calculate them, so one may still be lower."]}, "run_times": {"this_property": ["r²SCAN DFPT Γ-point phonons, permittivity and Born charges with their ground state (18 atoms, 128 k-points, further k-points of its own for the field's response): 2.5 min on 16 vCPUs (Intel Xeon)."]}}